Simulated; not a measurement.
{"formula": "Gd2BiO2", "space_group": "I4/mmm", "property": "dilute substitutional solute", "of": {"solute": "Sb"}, "method": {"name": "r²SCAN supercell, relaxed in a fixed cell and corrected for its strain", "program": "dft", "known_error": "In pure non-magnetic metals, plain r²SCAN missed 22 measured heats of solution by 0.13 eV on average and up to 0.5, 32 changes of volume by 0.6 Å³ and up to 3.8, with transition metals' the worst, and 18 bindings with a vacancy by 0.07 eV and up to 0.2, and all three heats at saturation were 0.3 to 0.7 eV too high; no compound was checked; no magnet was checked in this functional."}, "notes": ["One atom of Sb took the place of one of Bi or O or Gd in an antiferromagnetic supercell of 60 atoms that repeats every 11.1 Å, and the atoms were relaxed in the fixed cell. Each of three unlike sites was calculated.", "The values leave out spin–orbit coupling.", "The remaining notes are on the crystal's structure and ground state.", "Without a U, r²SCAN can turn an insulating oxide or halide with moments into a metal.", "r²SCAN can choose the wrong magnetic order in a metal."], "values": {"replaces": "Bi", "heat_of_solution_from_its_element_eV": -1.59, "chemical_potential_of_the_replaced_atom_for_that_heat_from_its_element_eV": -1.4, "heat_of_solution_at_saturation_eV": -0.05, "change_of_volume_Å3_per_solute_atom": -1.3}, "structure": {"cell": {"a": 3.908, "c": 13.643}, "sites": [["Gd", "4e", 0, 0, 0.3335], ["Bi", "2a", 0, 0, 0], ["O", "4d", 0, 0.5, 0.25]], "relaxed_in": "r²SCAN", "starting_structure": "a calculated one from the Materials Project"}, "ground_state": {"method": "r²SCAN", "program": "dft", "energy_above_hull_meV_per_atom": 0, "magnetic_order": "antiferromagnetic"}, "notes_on_the_results": {"notes": ["Its heat of solution on Bi is −1.59 eV, counted from rhombohedral Sb (space group R-3m), so dissolving it gives off heat. That is for the growth of the host that favours the solute most, with a chemical potential, counted from the element at 0 K, of −1.40 eV for Bi, in equilibrium with solid GdBi from the Materials Project and solid Gd₂O₃ from the Materials Project. The heat would be 1.42 eV on O and 2.83 eV on Gd, in the growth that favours each. So those differences needn't be site preferences. The Sb prefers the site of Bi to that of O by 3.00 eV where the host is grown poorest in Bi or O or Gd. At saturation the heat on Bi is −0.05 eV, with chemical potentials, counted from the elements at 0 K, of −0.14 eV for Sb and 0.00 eV for Bi, in equilibrium with solid Gd₂SbO₂ (structure by analogy). That heat depends on how stable solid Gd₂SbO₂ really is, for which only a predicted structure was used. With little or no cost even then, it may dissolve far beyond the dilute limit, or form a compound that isn't listed.", "With the Sb on Bi, relaxing moves the nearest atoms: 8 Gd by 0.03 Å inwards; 4 Bi by 0.09 Å outwards on average; 8 O by 0.03 Å inwards. The Sb ends 0.16 Å off the site, and as nearest neighbours has 8 Gd at 3.43 to 3.67 Å, 8 O at 3.85 to 3.97 Å and 4 Bi at 3.89 to 4.10 Å. By the cell's stress and the host's bulk modulus, each atom of Sb would shrink the crystal by 1.3 Å³, or 6% of a mean atom's volume. The Sb has next to no moment.", "On O the Sb would change the volume by +25.6 Å³, ends 3.20 Å off the site, and has 2 Bi at 2.95 Å and 4 Gd at 2.99 to 3.14 Å. On Gd it would change the volume by −2.4 Å³, and has 4 O at 2.13 Å.", "No site between the atoms was calculated. Each cell was relaxed again after the Sb had been pushed 0.3 Å off its place, so that no symmetry could hold it. That lowered the cell's energy by 0.03 eV for the lone Sb on Bi and 4.02 eV for the lone Sb on O, and the results above are for those forms. A lower form may still have been missed. Zero-point motion and the entropy of vibrations are left out."]}, "run_times": {"this_property": ["Choice of a supercell: 3 s on 16 vCPUs (AMD EPYC).", "r²SCAN single point (10 atoms, 864 k-points, spin-polarised): 2.2 min on 16 vCPUs (AMD EPYC).", "r²SCAN single point, 6 runs (spin-polarised): from 1.7 min (10 atoms, 864 k-points) to 10 min (60 atoms, 144 k-points) on 16 vCPUs (AMD EPYC), summing to 36 min.", "r²SCAN single point, 4 runs (60 atoms, 144 k-points, spin-polarised): 7.7 to 9.7 min each on 32 vCPUs, summing to 34 min.", "r²SCAN relaxation in a fixed cell, 11 runs (60 atoms, 16 k-points, spin-polarised): from 74 s (4 steps) to 15 min (31 steps) on 16 vCPUs (AMD EPYC), summing to 43 min.", "Together these used 40 vCPU-hours.", "Its runs, timed or not, include those on the perfect crystal, but not any shared ones behind its elements' energies and its competing phases."]}}